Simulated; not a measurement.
{"formula": "LaRu4B4", "space_group": "P4_2/n", "property": "vacancy", "of": {"defect": "La vacancy", "charge": 0}, "method": {"name": "r²SCAN supercell, relaxed in a fixed cell", "program": "dft", "known_error": "In 25 pure metals the vacancy's energy was 0.3 eV from the measured one on average and up to 1.1 eV off; no alloy or metallic compound was checked, and of magnetic compounds only two oxides, whose O vacancies were 0.3 and 0.9 eV too high."}, "notes": ["It is in a supercell of 72 atoms that repeats every 10.7 Å.", "In the compound the chemical potential of La is at most its element's, and wherever it is lower, the vacancy costs less by as much."], "caution": "The crystal's structure or ground state is in some doubt; see the notes after the results.", "structure": {"origin_choice": 2, "cell": {"a": 7.563, "c": 3.988}, "sites": [["La", "2a", 0.25, 0.25, 0.25], ["Ru", "8g", 0.1063, 0.6427, 0.1424], ["B", "8g", 0.0375, 0.9157, 0.1419]], "relaxed_in": "r²SCAN", "starting_structure": "a measured one from the Crystallography Open Database"}, "values": {"formation_energy_with_its_atom_put_in_its_element_eV": 5.4, "the_same_with_no_atom_moved_eV": 5.72, "element_as": "double hcp La (space group P6_3/mmc)", "change_of_net_moment_muB": 0.0}, "ground_state": {"method": "r²SCAN", "program": "dft", "energy_above_hull_meV_per_atom": 10, "magnetic_order": "none"}, "notes_on_the_results": {"notes": ["Relaxing moves the nearest atoms: 12 B by between 0.11 Å inwards and 0.06 Å outwards; 8 Ru by 0.06 Å inwards.", "A learned potential (PET-OMat) gave DFT its first guess, and found no other low minimum by pushing the atoms around this vacancy.", "The remaining notes are on the crystal's structure and ground state.", "Learned potentials relaxed some other structures of this formula and put them higher, and DFT didn't calculate them, so one may still be lower."]}, "run_times": {"this_property": ["The learned potential PET-OMat, relaxations of a supercell with a vacancy (71 atoms, 1 defect position): 31 s on 16 vCPUs (AMD EPYC).", "r²SCAN relaxation in a fixed cell, 2 runs (16 k-points, 5 steps): 29 s (72 atoms) and 35 s (71 atoms) on 16 vCPUs (Intel Xeon).", "r²SCAN single point, 5 runs: from 11 s (71 atoms, 16 k-points) to 3.6 min (71 atoms, 200 k-points) on 16 vCPUs, summing to 5.6 min.", "r²SCAN single point (18 atoms, 64 k-points): 6 s on 4 vCPUs (AMD EPYC).", "Together these used 1.9 vCPU-hours.", "Its runs, timed or not, include those on the perfect crystal, but not any shared ones behind its element's energy."]}}